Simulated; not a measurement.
{"formula": "Sr4Al3Si", "space_group": "Pmm2", "property": "Bader charges", "method": {"name": "r²SCAN, with Bader's analysis of the density", "program": "our DFT code", "known_error": "In our tests on over 100 crystals, our DFT code's and VASP's mean charges of an element differed by 0.01 e in the median, and by about 0.3 e at most, in perchlorates, where our DFT code's match a calculation with all the electrons."}, "notes": ["Sites are numbered by element in the order of the structure's list, and are given only where an element's atoms differ by 0.05 e or more.", "A Bader charge is not an oxidation state: in a salt it's usually smaller, and in an alloy it also counts how the atoms share the space.", "Our own script averages the atoms' charges, and gives any maximum of the density on a bond between two like atoms of a non-metal or metalloid to those atoms.", "Electrons between the atoms, as in an electride, count as an atom's unless the density has a maximum there."], "caution": "The crystal's structure or ground state is in some doubt; see the notes after the results.", "structure": {"cell": {"a": 4.411, "b": 4.824, "c": 12.085}, "sites": [["Sr", "1a", 0, 0, 0], ["Sr", "1b", 0, 0.5, 0.4965], ["Sr", "1c", 0.5, 0, 0.2761], ["Sr", "1d", 0.5, 0.5, 0.7891], ["Al", "1a", 0, 0, 0.7007], ["Al", "1b", 0, 0.5, 0.1943], ["Al", "1c", 0.5, 0, 0.5836], ["Si", "1d", 0.5, 0.5, 0.0752]], "relaxed_in": "r²SCAN", "starting_structure": "a calculated one from the Alexandria database"}, "values": {"mean_charges_e": {"Sr": 1.3, "Al": -0.97, "Si": -2.27}, "charges_of_unlike_sites_e": {"Al1": -1.27, "Al2": -0.36, "Al3": -1.28}, "mean_basin_volumes_Å3": {"Sr": 23.5, "Al": 39.2, "Si": 45.5}}, "ground_state": {"method": "r²SCAN", "program": "our DFT code", "energy_above_hull_meV_per_atom": 51, "magnetic_order": "ferromagnetic", "kind_of_order_is_decided_in_this_method": false}, "notes_on_the_results": {"notes": ["The remaining notes are on the crystal's structure and ground state.", "The magnetic order is undecided, since no order with opposed spins was tried. DFT often gives a metal weak moments that the real one lacks, so this one's may not be real."]}, "run_times": {"this_property": ["Our DFT code, r²SCAN single point with Bader charges (8 atoms, 336 k-points, spin-polarised): 30 s on 16 vCPUs (AMD EPYC)."]}}